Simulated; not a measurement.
{"formula": "Ba2Pd6AlP", "space_group": "R-3m", "property": "electric field gradients and quadrupole couplings", "method": {"name": "r²SCAN", "program": "dft", "known_error": "In our tests on 74 crystals, 83 quadrupole couplings of various elements lay typically 10% from the measured ones, and within 25% four times in five, though small ones can be far off."}, "notes": ["The gradients are for atoms at rest. Vzz is the tensor's principal value of largest size. A coupling is the size of eQVzz/h, for the isotope's tabulated quadrupole moment Q (Stone, IAEA, INDC(NDS)-0833, 2021)."], "caution": "Some of these results are doubtful; see the notes after them.", "structure": {"cell": {"a": 6.525, "c": 17.218}, "sites": [["Ba", "6c", 0, 0, 0.2841], ["Pd", "18h", 0.1398, 0.8602, 0.1138], ["Al", "3a", 0, 0, 0], ["P", "3b", 0, 0, 0.5]], "relaxed_in": "r²SCAN", "starting_structure": "a calculated one from the Alexandria database"}, "values": {"sites": {"Ba": {"Vzz_1e21_V_per_m2": -4.35, "asymmetry": 0.0, "isotope": "137Ba", "quadrupole_coupling_size_MHz": 24.8, "highest_NQR_line_MHz": 12.4}, "Pd": {"Vzz_1e21_V_per_m2": null}, "Al": {"Vzz_1e21_V_per_m2": -5.67, "asymmetry": 0.0, "Vzz_axis": "along c", "isotope": "27Al", "quadrupole_coupling_size_MHz": 20.1, "highest_NQR_line_MHz": 6.03}, "P": {"Vzz_1e21_V_per_m2": 1.47, "asymmetry": 0.0}}}, "ground_state": {"method": "r²SCAN", "program": "dft", "energy_above_hull_meV_per_atom": 40, "magnetic_order": "none"}, "notes_on_the_results": {"notes": ["In 10²¹ V/m², Vzz comes out as −11.3 (asymmetry 0.67) at Pd. That isn't given as a value, since it's what is left of large parts that cancel, on which our codes have disagreed.", "By Löwdin's projections, Al's p orbital along the axis of Vzz holds 1.00 electrons, and the two across it 0.61 each on average. These counts move charge from anions to cations, so they compare only between sites with like neighbours, and to about 0.03 electron. In our tests such counts followed large changes of a gradient, but not always those of about 10%.", "At Ba and P, a coarser mesh of k-points may change the gradient by up to a quarter, or by 0.04 × 10²¹ V/m² where it is small.", "The remaining notes are on the crystal's structure and ground state.", "The ground state's bands, in r²SCAN, touch or overlap only slightly, and that functional can close a real gap."]}, "run_times": {"this_property": ["r²SCAN single point with electric field gradients, 2 runs (10 atoms): 8 s (1,024 k-points) and 16 s (2,000 k-points) on 16 vCPUs (AMD EPYC).", "r²SCAN single point (10 atoms, 432 k-points): 22 s on 4 vCPUs (AMD EPYC).", "Together these used 7.9 vCPU-minutes."]}}